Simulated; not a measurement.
{"material": "Zr₂Si on AlP(001)", "family": "metallic compounds on III–V and II–VI semiconductors", "design": {"semiconductor": "AlP", "face": "(001)", "contact": "Zr2Si"}, "name": "Zr₂Si on AlP(001)", "semiconductor": "AlP", "semiconductor_face": "(001)", "contact": "Zr2Si", "contact_structure": "relaxed from COD 2310931", "contact_space_group": "I4/mcm", "spin": "none, so any magnetic order is left out", "terminating_element": null, "segregated_element": null, "method": "Periodic cells of alternating semiconductor and contact, each with two interfaces and its own orientation of the contact, which takes the strain. The learned potential PET-MAD chose each cell's endings and arrangement. Our DFT code then relaxed all but the semiconductor's middle in r²SCAN (PAW, 480 eV). A barrier joins r²SCAN's Fermi level to the bulk's HSE06 band edges through the electrostatic potential in that middle, with spin–orbit coupling in the valence edge. It and the interface energy are means of the cell's two interfaces. The interface energy is against the bulk semiconductor and the strained contact, whose strain energy is the learned potential's, at the chemical potentials given, which are in the middle of any range that is left free, and against the pure element for any added atoms. That with no reservoir has each cell at the potentials that favour it least, of those that the two crystals allow. A relaxation has settled once its forces are under 0.12 eV/Å and the next step promises under 0.03 eV, or once they are under 0.35 eV/Å and two steps have gained under 0.03 eV.", "check_against_measurements": {"summary": "This method failed its comparison with measurements on such contacts. Against 47 published barriers of cleanly laid contacts on III–V crystals, nearly all pure metals and two on an antimony-covered face, it was 0.30 eV off (root mean square), and 0.19 eV too low on average. The difference between two contacts on one crystal was 0.22 eV off, which is worse than the 0.17 eV of predicting none, though the difference between two semiconductors under one metal did beat that. These compounds, the ordered alloys and interface energies are unchecked. So these values are this method's, and aren't known to be a real contact's.", "properties": {}}, "notes": ["every interface is clean and at 0 K; the search lets the outer 3 to 4 Å of each crystal mix, which for a reactive metal can take up most or all of the contact, as that may be only 11 Å thick", "the search is short and can miss the lowest arrangement, and the barriers have no image lowering or band bending", "the k-mesh is shifted to leave out the zone's centre, so states at a band's very edge aren't sampled; a negative barrier means that the Fermi level lies in the band, and its size is rough", "VASP supplied the band edges' small steps from the k-mesh to the true extrema, and the spin–orbit shift"], "caution": "Some of these results are doubtful; see the notes after them.", "electron_barrier_eV": 0.44, "hole_barrier_eV": 1.81, "hse06_band_gap_eV": 2.26, "interface_energy_J_per_m2": 0.55, "interface_energy_with_no_reservoir_J_per_m2": 1.87, "values_are": "means over the cells", "cells_without_a_result": 0, "barrier_standard_error_eV": 0.11, "barrier_standard_error_is": "from the difference between a cell's two interfaces", "chemical_potentials_against_the_elements_eV": {"Al": -0.75, "P": -0.75, "Zr": -0.63, "Si": -1.25}, "cells": [{"contact_face": "(100)", "contact_strains_percent": [2.2, -2.7], "area_angstrom2": 104.8, "formula": "Al56P64Si18Zr50", "electron_barrier_eV": 0.35, "hole_barrier_eV": 1.91, "interface_energy_J_per_m2": 0.47, "depth_of_the_deepest_atom_whose_bonding_differs_from_the_bulks_angstrom": 4.1, "k_mesh": [4, 2, 1], "largest_force_eV_per_angstrom": 0.082, "relaxation_settled": true, "thickest_mixed_layer_angstrom": 1.5, "contact_atoms": 68, "contact_atoms_over_3.6_angstrom_from_the_semiconductors": 42, "structure_from_the_learned_potential": {"lattice_angstrom": [[3.869, 7.738, 0.0], [-11.608, 3.869, 0.0], [4.986, 2.175, 36.071]], "species": ["Si", "Si", "Si", "Si", "Si", "Si", "Zr", "Zr", "Zr", "Zr", "Zr", "Zr", "Zr", "Zr", "Zr", "Zr", "Zr", "Zr", "P", "P", "P", "P", "P", "P", "P", "P", "Zr", "Al", "Al", "Al", "Al", "Al", "Al", "Al", "P", "P", "P", "P", "P", "P", "P", "Al", "Al", "Al", "Al", "Al", "Al", "Al", "P", "P", "P", "P", "P", "P", "P", "Al", "Al", "Al", "Al", "Al", "Al", "Al", "P", "P", "P", "P", "P", "P", "P", "Al", "Al", "Al", "Al", "Al", "Al", "Al", "P", "P", "P", "P", "P", "P", "P", "Al", "Al", "Al", "Al", "Al", "Al", "Al", "P", "P", "P", "P", "P", "P", "P", "Al", "Al", "Al", "Al", "Al", "Al", "Al", "P", "P", "P", "P", "P", "P", "P", "Al", "Al", "Al", "Al", "Al", "Al", "Al", "P", "P", "P", "P", "P", "P", "P", "Al", "Al", "Al", "Al", "Al", "Al", "Al", "Zr", "P", "P", "P", "P", "P", "P", "P", "Zr", "Zr", "Zr", "Zr", "Zr", "Zr", "Zr", "Zr", "Zr", "Zr", "Zr", "Zr", "Si", "Si", "Si", "Si", "Si", "Si", "Zr", "Zr", "Zr", "Zr", "Zr", "Zr", "Zr", "Zr", "Zr", "Zr", "Zr", "Zr", "Si", "Si", "Si", "Si", "Si", "Si", "Zr", "Zr", "Zr", "Zr", "Zr", "Zr", "Zr", "Zr", "Zr", "Zr", "Zr", "Zr"], "cartesian_positions_angstrom": [[-7.574, 10.359, -14.048], [-8.759, 3.357, -14.044], [-3.662, 4.571, -14.03], [-1.064, 5.206, -14.044], [-6.224, 3.939, -14.011], [1.532, 5.803, -14.015], [-1.91, 2.683, -13.122], [-10.601, 5.069, -13.07], [-5.368, 6.529, -13.04], [-3.261, 9.146, -12.974], [-0.209, 7.689, -12.886], [-8.277, 7.865, -12.852], [0.416, 4.262, -11.932], [-6.007, 9.803, -11.877], [-4.735, 3.123, -11.805], [2.537, 7.188, -11.776], [-2.518, 5.859, -11.726], [-7.617, 4.684, -11.653], [-9.484, 6.329, -11.069], [-1.843, 8.399, -10.997], [-2.843, 1.525, -10.982], [-0.492, 1.905, -10.948], [-5.049, 5.444, -10.69], [0.062, 6.179, -10.368], [-7.886, 9.268, -10.27], [-4.014, 10.215, -10.3], [-3.999, 7.646, -9.693], [-5.849, 2.072, -9.016], [-1.826, 5.876, -8.917], [-6.03, 9.759, -8.871], [1.878, 5.764, -8.885], [-1.779, 1.882, -8.902], [-8.978, 5.826, -8.813], [-6.354, 5.691, -8.732], [-5.784, 7.761, -7.568], [-2.003, 7.831, -7.566], [-1.894, 3.872, -7.608], [-9.704, 3.933, -7.544], [1.955, 7.721, -7.528], [-9.683, 7.717, -7.527], [-5.775, 3.83, -7.434], [0.004, 0.014, -6.133], [0.001, 3.847, -6.153], [-7.757, 3.846, -6.144], [-7.76, 7.75, -6.151], [-0.013, 7.754, -6.168], [-3.816, 3.866, -6.155], [-3.874, 7.744, -6.121], [0.0, 1.935, -4.788], [0.0, 5.804, -4.788], [-7.738, 5.804, -4.788], [-7.738, 9.673, -4.788], [-3.869, 1.935, -4.788], [-3.869, 5.804, -4.788], [-3.869, 9.673, -4.788], [-5.804, 9.673, -3.42], [-9.673, 5.804, -3.42], [-1.935, 9.673, -3.42], [-5.804, 5.804, -3.42], [1.935, 5.804, -3.42], [-1.935, 1.935, -3.42], [-1.935, 5.804, -3.42], [-9.673, 3.869, -2.052], [1.935, 3.869, -2.052], [-5.804, 3.869, -2.052], [-5.804, 7.738, -2.052], [1.935, 7.738, -2.052], [-1.935, 3.869, -2.052], [-1.935, 7.738, -2.052], [-3.869, 7.738, -0.684], [-7.738, 3.869, -0.684], [0.0, 7.738, -0.684], [-3.869, 3.869, -0.684], [-7.738, 7.738, -0.684], [0.0, 0.0, -0.684], [0.0, 3.869, -0.684], [-3.869, 9.673, 0.684], [-7.738, 5.804, 0.684], [-3.869, 1.935, 0.684], [-3.869, 5.804, 0.684], [-7.738, 9.673, 0.684], [0.0, 1.935, 0.684], [0.0, 5.804, 0.684], [-1.935, 5.804, 2.052], [-5.804, 1.935, 2.052], [1.935, 5.804, 2.052], [-1.935, 1.935, 2.052], [-5.804, 5.804, 2.052], [-5.804, 9.673, 2.052], [-9.673, 5.804, 2.052], [-1.935, 7.738, 3.42], [-5.804, 3.869, 3.42], [1.935, 7.738, 3.42], [-1.935, 3.869, 3.42], [-5.804, 7.738, 3.42], [-9.673, 3.869, 3.42], [1.935, 3.869, 3.42], [0.0, 3.869, 4.788], [0.0, 7.738, 4.788], [-7.738, 7.738, 4.788], [0.0, 0.0, 4.788], [-3.869, 3.869, 4.788], [-3.869, 7.738, 4.788], [-7.738, 3.869, 4.788], [0.031, 5.814, 6.202], [-3.866, 1.93, 6.143], [-7.785, 9.677, 6.177], [0.022, 1.919, 6.143], [-3.853, 5.824, 6.178], [-3.895, 9.665, 6.161], [-7.735, 5.801, 6.193], [-1.943, 9.659, 7.477], [-1.912, 1.916, 7.472], [-5.849, 9.72, 7.493], [-5.782, 5.791, 7.528], [-9.689, 5.79, 7.535], [-1.915, 5.838, 7.541], [1.948, 5.836, 7.624], [-1.925, 3.837, 8.798], [-5.825, 3.823, 8.846], [-9.695, 7.695, 8.947], [-5.823, 7.785, 8.933], [-1.844, 7.797, 8.936], [-9.789, 3.871, 8.962], [1.964, 7.83, 9.001], [-3.857, 3.628, 10.14], [-3.789, 7.618, 10.222], [-7.735, 3.81, 10.222], [-0.071, 3.94, 10.236], [-7.782, 7.369, 10.269], [0.058, 7.834, 10.391], [-0.124, 0.283, 10.588], [-5.916, 9.689, 10.962], [-3.807, 5.59, 11.266], [0.274, 5.747, 11.704], [-7.915, 5.574, 11.824], [-3.83, 2.047, 11.96], [-0.411, 2.624, 12.137], [-4.085, 8.662, 12.397], [-7.351, 8.227, 12.478], [2.74, 6.287, 12.986], [-2.198, 4.74, 13.04], [-5.434, 6.302, 13.078], [-10.35, 4.772, 13.062], [-7.417, 3.372, 13.129], [-0.327, 7.595, 13.309], [-1.77, 1.534, 14.125], [0.569, 4.24, 14.179], [-5.914, 9.406, 14.331], [-8.223, 6.668, 14.351], [-4.639, 2.933, 14.374], [-2.98, 7.983, 14.548], [-7.713, 11.292, 15.268], [-3.821, 5.441, 15.282], [-6.388, 4.823, 15.33], [1.343, 6.766, 15.319], [-8.966, 4.144, 15.346], [-1.235, 6.033, 15.362], [-0.4, 8.62, 16.442], [0.881, 2.186, 16.375], [-5.573, 7.339, 16.428], [-2.066, 3.542, 16.369], [-8.548, 8.755, 16.408], [-3.348, 10.05, 16.467], [-2.723, 6.784, 17.642], [2.444, 8.092, 17.605], [-7.89, 5.505, 17.618], [-4.9, 4.122, 17.62], [0.253, 5.398, 17.621], [-6.23, 10.556, 17.605], [-4.466, 8.675, 18.691], [-3.16, 2.239, 18.684], [-9.638, 7.381, 18.668], [-7.056, 8.031, 18.684], [-1.869, 9.331, 18.712], [-0.594, 2.872, 18.672], [-7.502, 3.462, 19.746], [-2.324, 4.762, 19.762], [2.808, 6.047, 19.741], [-5.301, 6.155, 19.751], [-0.141, 7.446, 19.758], [-10.464, 4.85, 19.748], [-5.938, 9.36, 20.939], [-4.647, 2.96, 20.968], [0.492, 4.208, 20.953], [-8.175, 6.651, 20.922], [-2.962, 8.014, 20.97], [-1.69, 1.529, 20.966]]}, "structure_relaxed_in_r2scan": {"lattice_angstrom": [[3.869, 7.738, 0.0], [-11.608, 3.869, 0.0], [4.972, 2.186, 36.002]], "species": ["Si", "Si", "Si", "Si", "Si", "Si", "Zr", "Zr", "Zr", "Zr", "Zr", "Zr", "Zr", "Zr", "Zr", "Zr", "Zr", "Zr", "P", "P", "P", "P", "P", "P", "P", "P", "Zr", "Al", "Al", "Al", "Al", "Al", "Al", "Al", "P", "P", "P", "P", "P", "P", "P", "Al", "Al", "Al", "Al", "Al", "Al", "Al", "P", "P", "P", "P", "P", "P", "P", "Al", "Al", "Al", "Al", "Al", "Al", "Al", "P", "P", "P", "P", "P", "P", "P", "Al", "Al", "Al", "Al", "Al", "Al", "Al", "P", "P", "P", "P", "P", "P", "P", "Al", "Al", "Al", "Al", "Al", "Al", "Al", "P", "P", "P", "P", "P", "P", "P", "Al", "Al", "Al", "Al", "Al", "Al", "Al", "P", "P", "P", "P", "P", "P", "P", "Al", "Al", "Al", "Al", "Al", "Al", "Al", "P", "P", "P", "P", "P", "P", "P", "Al", "Al", "Al", "Al", "Al", "Al", "Al", "Zr", "P", "P", "P", "P", "P", "P", "P", "Zr", "Zr", "Zr", "Zr", "Zr", "Zr", "Zr", "Zr", "Zr", "Zr", "Zr", "Zr", "Si", "Si", "Si", "Si", "Si", "Si", "Zr", "Zr", "Zr", "Zr", "Zr", "Zr", "Zr", "Zr", "Zr", "Zr", "Zr", "Zr", "Si", "Si", "Si", "Si", "Si", "Si", "Zr", "Zr", "Zr", "Zr", "Zr", "Zr", "Zr", "Zr", "Zr", "Zr", "Zr", "Zr"], "cartesian_positions_angstrom": [[-7.568, 10.342, -14.027], [-8.732, 3.346, -14.033], [-3.666, 4.562, -14.008], [-1.031, 5.224, -14.023], [-6.199, 3.937, -14.003], [1.549, 5.817, -13.994], [-1.879, 2.721, -13.085], [-10.585, 5.063, -13.053], [-5.357, 6.535, -13.035], [-3.22, 9.158, -12.984], [-0.194, 7.651, -12.838], [-8.272, 7.876, -12.836], [0.449, 4.258, -11.902], [-5.962, 9.751, -11.876], [-4.718, 3.103, -11.781], [2.592, 7.198, -11.766], [-2.527, 5.819, -11.731], [-7.598, 4.648, -11.683], [-9.428, 6.323, -11.054], [-1.861, 8.375, -10.996], [-2.843, 1.485, -11.012], [-0.455, 1.904, -10.946], [-5.06, 5.415, -10.696], [0.026, 6.156, -10.33], [-7.878, 9.234, -10.275], [-3.978, 10.221, -10.32], [-4.022, 7.652, -9.75], [-5.843, 2.08, -9.034], [-1.845, 5.874, -8.889], [-6.013, 9.769, -8.913], [1.88, 5.755, -8.906], [-1.801, 1.883, -8.938], [-8.998, 5.84, -8.803], [-6.363, 5.708, -8.735], [-5.781, 7.77, -7.568], [-1.988, 7.843, -7.551], [-1.906, 3.86, -7.609], [-9.714, 3.924, -7.545], [1.944, 7.722, -7.538], [-9.686, 7.726, -7.51], [-5.794, 3.839, -7.437], [-0.01, 0.012, -6.149], [-0.007, 3.849, -6.163], [-7.765, 3.845, -6.158], [-7.755, 7.755, -6.164], [-0.009, 7.752, -6.179], [-3.83, 3.866, -6.169], [-3.87, 7.746, -6.134], [0.0, 1.935, -4.788], [0.0, 5.804, -4.788], [-7.738, 5.804, -4.788], [-7.738, 9.673, -4.788], [-3.869, 1.935, -4.788], [-3.869, 5.804, -4.788], [-3.869, 9.673, -4.788], [-5.804, 9.673, -3.42], [-9.673, 5.804, -3.42], [-1.935, 9.673, -3.42], [-5.804, 5.804, -3.42], [1.935, 5.804, -3.42], [-1.935, 1.935, -3.42], [-1.935, 5.804, -3.42], [-9.673, 3.869, -2.052], [1.935, 3.869, -2.052], [-5.804, 3.869, -2.052], [-5.804, 7.738, -2.052], [1.935, 7.738, -2.052], [-1.935, 3.869, -2.052], [-1.935, 7.738, -2.052], [-3.869, 7.738, -0.684], [-7.738, 3.869, -0.684], [0.0, 7.738, -0.684], [-3.869, 3.869, -0.684], [-7.738, 7.738, -0.684], [0.0, 0.0, -0.684], [0.0, 3.869, -0.684], [-3.869, 9.673, 0.684], [-7.738, 5.804, 0.684], [-3.869, 1.935, 0.684], [-3.869, 5.804, 0.684], [-7.738, 9.673, 0.684], [0.0, 1.935, 0.684], [0.0, 5.804, 0.684], [-1.935, 5.804, 2.052], [-5.804, 1.935, 2.052], [1.935, 5.804, 2.052], [-1.935, 1.935, 2.052], [-5.804, 5.804, 2.052], [-5.804, 9.673, 2.052], [-9.673, 5.804, 2.052], [-1.935, 7.738, 3.42], [-5.804, 3.869, 3.42], [1.935, 7.738, 3.42], [-1.935, 3.869, 3.42], [-5.804, 7.738, 3.42], [-9.673, 3.869, 3.42], [1.935, 3.869, 3.42], [0.0, 3.869, 4.788], [0.0, 7.738, 4.788], [-7.738, 7.738, 4.788], [0.0, 0.0, 4.788], [-3.869, 3.869, 4.788], [-3.869, 7.738, 4.788], [-7.738, 3.869, 4.788], [0.03, 5.809, 6.187], [-3.864, 1.933, 6.131], [-7.781, 9.673, 6.172], [0.029, 1.918, 6.14], [-3.857, 5.822, 6.17], [-3.893, 9.662, 6.147], [-7.745, 5.799, 6.185], [-1.94, 9.658, 7.477], [-1.91, 1.917, 7.477], [-5.841, 9.696, 7.499], [-5.791, 5.797, 7.536], [-9.687, 5.77, 7.569], [-1.915, 5.834, 7.545], [1.94, 5.818, 7.631], [-1.92, 3.834, 8.797], [-5.824, 3.826, 8.834], [-9.704, 7.682, 8.961], [-5.85, 7.773, 8.927], [-1.83, 7.796, 8.922], [-9.768, 3.83, 8.96], [1.936, 7.817, 8.974], [-3.862, 3.623, 10.143], [-3.782, 7.617, 10.196], [-7.719, 3.785, 10.223], [-0.075, 3.937, 10.27], [-7.818, 7.424, 10.338], [0.062, 7.851, 10.424], [-0.158, 0.1, 10.551], [-5.896, 9.673, 11.003], [-3.771, 5.601, 11.245], [0.314, 5.748, 11.74], [-7.971, 5.545, 11.823], [-3.836, 2.074, 11.96], [-0.458, 2.741, 12.223], [-4.064, 8.634, 12.388], [-7.269, 8.204, 12.546], [2.769, 6.237, 12.992], [-2.18, 4.808, 13.06], [-5.446, 6.258, 13.061], [-10.429, 4.785, 13.058], [-7.416, 3.345, 13.12], [-0.322, 7.626, 13.3], [-1.786, 1.535, 14.15], [0.586, 4.265, 14.188], [-5.885, 9.452, 14.349], [-8.218, 6.674, 14.35], [-4.629, 2.96, 14.364], [-2.996, 7.965, 14.536], [-7.715, 11.301, 15.284], [-3.834, 5.45, 15.288], [-6.403, 4.826, 15.332], [1.334, 6.775, 15.32], [-8.967, 4.18, 15.344], [-1.212, 6.065, 15.381], [-0.383, 8.645, 16.419], [0.871, 2.201, 16.362], [-5.567, 7.338, 16.418], [-2.075, 3.564, 16.36], [-8.528, 8.776, 16.4], [-3.363, 10.058, 16.445], [-2.715, 6.789, 17.633], [2.444, 8.098, 17.597], [-7.892, 5.523, 17.607], [-4.915, 4.127, 17.604], [0.26, 5.415, 17.624], [-6.225, 10.572, 17.587], [-4.467, 8.684, 18.667], [-3.158, 2.251, 18.666], [-9.639, 7.399, 18.663], [-7.052, 8.048, 18.671], [-1.881, 9.332, 18.681], [-0.591, 2.885, 18.652], [-7.502, 3.479, 19.703], [-2.324, 4.768, 19.722], [2.817, 6.065, 19.718], [-5.311, 6.157, 19.721], [-0.142, 7.459, 19.721], [-10.455, 4.87, 19.714], [-5.934, 9.372, 20.922], [-4.655, 2.96, 20.93], [0.481, 4.198, 20.946], [-8.157, 6.673, 20.913], [-2.966, 8.016, 20.94], [-1.678, 1.534, 20.932]]}}, {"contact_face": "(110)", "contact_strains_percent": [3.4, -2.7], "area_angstrom2": 74.9, "formula": "Al39P46Si12Zr38", "electron_barrier_eV": 0.43, "hole_barrier_eV": 1.83, "interface_energy_J_per_m2": 0.5, "rough_electron_barriers_at_the_semiconductors_upper_and_lower_faces_from_the_field_in_its_middle_eV": [0.18, 0.68], "depth_of_the_deepest_atom_whose_bonding_differs_from_the_bulks_angstrom": 5.5, "k_mesh": [6, 2, 1], "largest_force_eV_per_angstrom": 0.128, "relaxation_settled": true, "thickest_mixed_layer_angstrom": 3.1, "contact_atoms": 50, "contact_atoms_over_3.6_angstrom_from_the_semiconductors": 26, "structure_from_the_learned_potential": {"lattice_angstrom": [[3.869, 3.869, 0.0], [-11.608, 7.738, 0.0], [-4.493, 3.458, 35.993]], "species": ["Zr", "Zr", "Zr", "Zr", "Zr", "Zr", "Zr", "Zr", "Zr", "P", "P", "Zr", "P", "P", "Zr", "Zr", "P", "Zr", "Al", "Al", "Al", "P", "P", "P", "P", "P", "Al", "Al", "Al", "Al", "Al", "Al", "P", "P", "P", "P", "P", "Al", "Al", "Al", "Al", "Al", "P", "P", "P", "P", "P", "Al", "Al", "Al", "Al", "Al", "P", "P", "P", "P", "P", "Al", "Al", "Al", "Al", "Al", "P", "P", "P", "P", "P", "Al", "Al", "Al", "Al", "Al", "P", "P", "P", "P", "P", "Al", "Al", "Al", "Al", "Al", "P", "P", "P", "P", "P", "Zr", "Al", "Al", "Al", "Zr", "Al", "P", "P", "Zr", "P", "P", "P", "Zr", "P", "Al", "Zr", "Zr", "Zr", "Zr", "Zr", "Zr", "Zr", "Zr", "Zr", "Si", "Si", "Si", "Si", "Si", "Si", "Zr", "Zr", "Zr", "Zr", "Zr", "Zr", "Zr", "Zr", "Zr", "Zr", "Zr", "Zr", "Si", "Si", "Si", "Si", "Si", "Si"], "cartesian_positions_angstrom": [[-5.457, 4.286, -14.0], [-0.282, 3.015, -13.869], [-6.717, 9.485, -13.778], [-9.731, 8.582, -12.925], [-4.474, 7.156, -12.752], [0.605, 6.045, -12.719], [-7.623, 6.5, -12.612], [2.711, 3.843, -12.396], [-2.39, 5.168, -12.472], [-7.882, 9.248, -11.209], [0.261, 2.014, -11.191], [-5.755, 4.336, -10.877], [-0.396, 5.895, -10.439], [-3.854, 6.144, -10.363], [-10.111, 7.373, -10.3], [-5.868, 7.922, -10.163], [-7.814, 5.931, -10.09], [-1.8, 1.808, -9.631], [2.096, 2.659, -9.666], [-2.072, 5.647, -8.875], [-5.17, 9.86, -8.028], [1.921, 3.956, -7.652], [-5.727, 3.699, -7.485], [-9.756, 8.135, -7.651], [-1.928, 3.689, -7.63], [-5.786, 7.755, -7.366], [-11.649, 7.762, -6.212], [-3.794, 7.732, -6.103], [-7.846, 7.755, -6.178], [0.006, 3.862, -6.223], [-3.767, 3.849, -6.15], [-6.479, 5.739, -8.178], [0.0, 1.935, -4.788], [-7.738, 5.804, -4.788], [-7.738, 9.673, -4.788], [0.0, 5.804, -4.788], [-3.869, 5.804, -4.788], [-5.804, 9.673, -3.42], [-1.935, 5.804, -3.42], [-5.804, 5.804, -3.42], [-9.673, 9.673, -3.42], [-1.935, 1.935, -3.42], [-9.673, 7.738, -2.052], [-5.804, 3.869, -2.052], [-5.804, 7.738, -2.052], [1.935, 3.869, -2.052], [-1.935, 3.869, -2.052], [-3.869, 7.738, -0.684], [0.0, 3.869, -0.684], [-3.869, 3.869, -0.684], [-7.738, 7.738, -0.684], [0.0, 0.0, -0.684], [-7.738, 5.804, 0.684], [0.0, 5.804, 0.684], [-3.869, 5.804, 0.684], [-7.738, 9.673, 0.684], [0.0, 1.935, 0.684], [-1.935, 5.804, 2.052], [-9.673, 9.673, 2.052], [-1.935, 1.935, 2.052], [-5.804, 5.804, 2.052], [-5.804, 9.673, 2.052], [-5.804, 3.869, 3.42], [1.935, 3.869, 3.42], [-1.935, 3.869, 3.42], [-5.804, 7.738, 3.42], [-9.673, 7.738, 3.42], [0.0, 3.869, 4.788], [-7.738, 7.738, 4.788], [0.0, 0.0, 4.788], [-3.869, 3.869, 4.788], [-3.869, 7.738, 4.788], [0.027, 5.817, 6.164], [-7.72, 9.648, 6.171], [-0.047, 1.945, 6.098], [-3.846, 5.813, 6.255], [-7.752, 5.795, 6.178], [1.87, 1.924, 7.403], [-1.912, 2.017, 7.523], [-5.861, 5.767, 7.562], [-1.818, 5.798, 7.581], [-5.794, 9.634, 7.567], [1.848, 3.852, 8.696], [-9.879, 7.784, 8.844], [-5.715, 7.713, 8.98], [-1.947, 3.883, 9.029], [-5.628, 3.874, 9.103], [-3.832, 5.903, 9.901], [-7.841, 7.86, 9.93], [3.586, 3.651, 10.188], [0.078, 4.307, 10.226], [-3.402, 3.246, 11.252], [-2.66, 8.094, 11.373], [-7.957, 6.193, 11.514], [-7.673, 9.516, 11.686], [-5.471, 7.72, 11.836], [0.712, 2.633, 11.844], [-1.169, 1.281, 11.84], [-1.939, 5.603, 11.854], [-9.958, 7.879, 12.358], [-4.683, 5.319, 12.601], [0.179, 4.924, 12.998], [2.44, 3.131, 13.879], [-1.827, 7.209, 14.058], [-7.726, 5.709, 14.032], [-2.64, 4.312, 14.158], [-0.635, 2.279, 14.164], [-7.057, 8.822, 14.179], [-4.825, 6.528, 15.179], [-9.969, 7.829, 15.432], [0.292, 5.245, 15.691], [-5.416, 9.108, 16.358], [-4.188, 3.996, 16.404], [1.024, 2.661, 16.37], [-7.363, 7.157, 16.375], [-2.354, 5.834, 16.41], [-0.97, 0.67, 16.375], [-8.015, 9.733, 17.236], [-6.751, 4.574, 17.184], [-1.608, 3.282, 17.296], [-5.821, 7.543, 18.724], [-0.721, 6.265, 18.714], [0.614, 1.081, 18.714], [-8.901, 6.746, 18.76], [-3.808, 5.483, 18.796], [1.376, 4.192, 18.742], [-6.762, 4.592, 20.235], [-1.597, 3.291, 20.246], [-8.02, 9.718, 20.209], [-7.298, 7.198, 21.099], [-2.169, 5.949, 21.071], [-0.929, 0.708, 21.072], [-5.48, 9.01, 21.105], [-4.275, 3.84, 21.072], [0.985, 2.621, 21.06]]}, "structure_relaxed_in_r2scan": {"lattice_angstrom": [[3.869, 3.869, 0.0], [-11.608, 7.738, 0.0], [-4.47, 3.518, 35.899]], "species": ["Zr", "Zr", "Zr", "Zr", "Zr", "Zr", "Zr", "Zr", "Zr", "P", "P", "Zr", "P", "P", "Zr", "Zr", "P", "Zr", "Al", "Al", "Al", "P", "P", "P", "P", "P", "Al", "Al", "Al", "Al", "Al", "Al", "P", "P", "P", "P", "P", "Al", "Al", "Al", "Al", "Al", "P", "P", "P", "P", "P", "Al", "Al", "Al", "Al", "Al", "P", "P", "P", "P", "P", "Al", "Al", "Al", "Al", "Al", "P", "P", "P", "P", "P", "Al", "Al", "Al", "Al", "Al", "P", "P", "P", "P", "P", "Al", "Al", "Al", "Al", "Al", "P", "P", "P", "P", "P", "Zr", "Al", "Al", "Al", "Zr", "Al", "P", "P", "Zr", "P", "P", "P", "Zr", "P", "Al", "Zr", "Zr", "Zr", "Zr", "Zr", "Zr", "Zr", "Zr", "Zr", "Si", "Si", "Si", "Si", "Si", "Si", "Zr", "Zr", "Zr", "Zr", "Zr", "Zr", "Zr", "Zr", "Zr", "Zr", "Zr", "Zr", "Si", "Si", "Si", "Si", "Si", "Si"], "cartesian_positions_angstrom": [[-5.504, 4.268, -13.997], [-0.356, 3.004, -13.864], [-6.739, 9.453, -13.785], [-9.757, 8.555, -12.918], [-4.487, 7.132, -12.756], [0.512, 5.993, -12.749], [-7.66, 6.476, -12.615], [2.658, 3.86, -12.408], [-2.518, 5.124, -12.534], [-7.864, 9.23, -11.23], [0.269, 2.104, -11.234], [-5.744, 4.348, -10.873], [-0.351, 5.941, -10.41], [-3.837, 6.127, -10.355], [-10.036, 7.442, -10.302], [-5.843, 7.92, -10.194], [-7.791, 5.952, -10.115], [-1.772, 1.837, -9.63], [2.125, 2.615, -9.689], [-2.052, 5.701, -8.852], [-5.107, 9.847, -8.036], [1.932, 3.934, -7.676], [-5.73, 3.711, -7.445], [-9.746, 8.1, -7.621], [-1.922, 3.718, -7.644], [-5.804, 7.766, -7.38], [-11.643, 7.748, -6.223], [-3.81, 7.74, -6.108], [-7.846, 7.756, -6.171], [0.012, 3.863, -6.238], [-3.755, 3.85, -6.15], [-6.432, 5.738, -8.226], [0.0, 1.935, -4.788], [-7.738, 5.804, -4.788], [-7.738, 9.673, -4.788], [0.0, 5.804, -4.788], [-3.869, 5.804, -4.788], [-5.804, 9.673, -3.42], [-1.935, 5.804, -3.42], [-5.804, 5.804, -3.42], [-9.673, 9.673, -3.42], [-1.935, 1.935, -3.42], [-9.673, 7.738, -2.052], [-5.804, 3.869, -2.052], [-5.804, 7.738, -2.052], [1.935, 3.869, -2.052], [-1.935, 3.869, -2.052], [-3.869, 7.738, -0.684], [0.0, 3.869, -0.684], [-3.869, 3.869, -0.684], [-7.738, 7.738, -0.684], [0.0, 0.0, -0.684], [-7.738, 5.804, 0.684], [0.0, 5.804, 0.684], [-3.869, 5.804, 0.684], [-7.738, 9.673, 0.684], [0.0, 1.935, 0.684], [-1.935, 5.804, 2.052], [-9.673, 9.673, 2.052], [-1.935, 1.935, 2.052], [-5.804, 5.804, 2.052], [-5.804, 9.673, 2.052], [-5.804, 3.869, 3.42], [1.935, 3.869, 3.42], [-1.935, 3.869, 3.42], [-5.804, 7.738, 3.42], [-9.673, 7.738, 3.42], [0.0, 3.869, 4.788], [-7.738, 7.738, 4.788], [0.0, 0.0, 4.788], [-3.869, 3.869, 4.788], [-3.869, 7.738, 4.788], [0.033, 5.816, 6.146], [-7.712, 9.648, 6.161], [-0.041, 1.94, 6.088], [-3.839, 5.811, 6.259], [-7.745, 5.798, 6.176], [1.88, 1.901, 7.4], [-1.911, 2.017, 7.523], [-5.862, 5.759, 7.586], [-1.791, 5.787, 7.591], [-5.791, 9.64, 7.579], [1.853, 3.842, 8.655], [-9.878, 7.788, 8.87], [-5.693, 7.714, 8.964], [-1.947, 3.865, 9.006], [-5.563, 3.85, 9.128], [-3.78, 5.921, 9.849], [-7.814, 7.876, 9.921], [3.549, 3.711, 10.184], [0.085, 4.304, 10.168], [-3.49, 3.249, 11.21], [-2.683, 8.103, 11.348], [-7.954, 6.183, 11.48], [-7.656, 9.56, 11.638], [-5.49, 7.743, 11.838], [0.697, 2.687, 11.838], [-1.28, 1.295, 11.818], [-1.936, 5.562, 11.837], [-9.913, 7.914, 12.268], [-4.792, 5.38, 12.681], [0.198, 4.928, 12.978], [2.464, 3.152, 13.883], [-1.829, 7.23, 14.02], [-7.734, 5.754, 14.001], [-2.672, 4.326, 14.132], [-0.624, 2.281, 14.101], [-7.084, 8.865, 14.133], [-4.847, 6.579, 15.208], [-9.985, 7.859, 15.393], [0.291, 5.272, 15.64], [-5.437, 9.151, 16.305], [-4.226, 4.025, 16.362], [1.016, 2.691, 16.322], [-7.398, 7.19, 16.334], [-2.357, 5.875, 16.368], [-0.977, 0.695, 16.339], [-8.024, 9.766, 17.175], [-6.775, 4.614, 17.158], [-1.622, 3.318, 17.207], [-5.853, 7.573, 18.638], [-0.732, 6.292, 18.655], [0.606, 1.11, 18.64], [-8.956, 6.795, 18.674], [-3.843, 5.531, 18.715], [1.35, 4.232, 18.68], [-6.793, 4.631, 20.167], [-1.623, 3.332, 20.166], [-8.057, 9.769, 20.14], [-7.346, 7.236, 20.99], [-2.188, 5.995, 20.992], [-0.945, 0.752, 20.976], [-5.532, 9.042, 20.986], [-4.304, 3.89, 20.998], [0.962, 2.666, 20.973]]}}, {"contact_face": "(110)", "contact_strains_percent": [1.9, -1.4], "area_angstrom2": 74.9, "formula": "Al40P45Si12Zr38", "electron_barrier_eV": 0.55, "hole_barrier_eV": 1.71, "interface_energy_J_per_m2": 0.68, "rough_electron_barriers_at_the_semiconductors_upper_and_lower_faces_from_the_field_in_its_middle_eV": [0.78, 0.32], "k_mesh": [6, 2, 1], "largest_force_eV_per_angstrom": 0.105, "relaxation_settled": true, "thickest_mixed_layer_angstrom": 2.2, "contact_atoms": 50, "contact_atoms_over_3.6_angstrom_from_the_semiconductors": 27, "structure_from_the_learned_potential": {"lattice_angstrom": [[3.869, 3.869, 0.0], [-11.608, 7.738, 0.0], [5.605, -3.967, 36.185]], "species": ["Zr", "Zr", "Zr", "Zr", "Zr", "Zr", "Zr", "Zr", "Zr", "P", "P", "Zr", "P", "P", "P", "Zr", "Al", "Zr", "Zr", "Al", "Al", "Al", "P", "P", "P", "P", "P", "Al", "Al", "Al", "Al", "Al", "Al", "Al", "P", "P", "P", "P", "P", "Al", "Al", "Al", "Al", "Al", "P", "P", "P", "P", "P", "Al", "Al", "Al", "Al", "Al", "P", "P", "P", "P", "P", "Al", "Al", "Al", "Al", "Al", "P", "P", "P", "P", "P", "Al", "Al", "Al", "Al", "Al", "P", "P", "P", "P", "P", "Al", "Al", "Al", "Al", "Al", "P", "P", "P", "P", "P", "Al", "Al", "Al", "Zr", "Zr", "Al", "P", "P", "P", "P", "Zr", "Zr", "P", "Zr", "Zr", "Zr", "Zr", "Zr", "Zr", "Zr", "Zr", "Zr", "Si", "Si", "Si", "Si", "Si", "Si", "Zr", "Zr", "Zr", "Zr", "Zr", "Zr", "Zr", "Zr", "Zr", "Zr", "Zr", "Zr", "Si", "Si", "Si", "Si", "Si", "Si"], "cartesian_positions_angstrom": [[-7.796, 8.487, -14.226], [-2.666, 7.215, -14.214], [-1.294, 2.099, -14.24], [-8.71, 5.394, -12.873], [-0.563, 5.174, -12.984], [-10.727, 7.802, -13.01], [1.816, 2.933, -12.92], [-3.417, 4.083, -12.754], [-5.715, 6.349, -12.621], [-7.346, 9.537, -11.795], [-2.113, 1.412, -11.76], [-2.52, 7.124, -11.289], [0.931, 1.6, -10.861], [-7.738, 5.47, -10.432], [-4.216, 5.27, -10.468], [-0.97, 3.36, -10.375], [-3.784, 2.422, -10.291], [-8.565, 7.934, -10.301], [-8.525, 11.332, -10.042], [-6.208, 9.486, -9.153], [-2.174, 5.763, -8.849], [-5.939, 5.659, -8.904], [-2.165, 3.782, -7.508], [-5.806, 7.658, -7.626], [0.818, 3.93, -8.434], [-9.496, 7.457, -7.535], [-2.082, 7.668, -7.444], [-11.544, 7.756, -6.263], [-3.976, 7.736, -6.12], [-7.638, 7.718, -6.131], [-0.143, 3.896, -6.186], [-4.036, 3.856, -6.101], [-10.381, 9.382, -8.484], [-1.394, 1.594, -7.936], [0.0, 1.935, -4.788], [-7.738, 5.804, -4.788], [-7.738, 9.673, -4.788], [0.0, 5.804, -4.788], [-3.869, 5.804, -4.788], [-5.804, 9.673, -3.42], [-1.935, 5.804, -3.42], [-5.804, 5.804, -3.42], [-9.673, 9.673, -3.42], [-1.935, 1.935, -3.42], [-9.673, 7.738, -2.052], [-5.804, 3.869, -2.052], [-5.804, 7.738, -2.052], [1.935, 3.869, -2.052], [-1.935, 3.869, -2.052], [-3.869, 7.738, -0.684], [0.0, 3.869, -0.684], [-3.869, 3.869, -0.684], [-7.738, 7.738, -0.684], [0.0, 0.0, -0.684], [-7.738, 5.804, 0.684], [0.0, 5.804, 0.684], [-3.869, 5.804, 0.684], [-7.738, 9.673, 0.684], [0.0, 1.935, 0.684], [-1.935, 5.804, 2.052], [-9.673, 9.673, 2.052], [-1.935, 1.935, 2.052], [-5.804, 5.804, 2.052], [-5.804, 9.673, 2.052], [-5.804, 3.869, 3.42], [1.935, 3.869, 3.42], [-1.935, 3.869, 3.42], [-5.804, 7.738, 3.42], [-9.673, 7.738, 3.42], [0.0, 3.869, 4.788], [-7.738, 7.738, 4.788], [0.0, 0.0, 4.788], [-3.869, 3.869, 4.788], [-3.869, 7.738, 4.788], [0.076, 5.786, 6.132], [-7.751, 9.664, 6.218], [0.008, 1.922, 6.199], [-3.891, 5.813, 6.092], [-7.787, 5.832, 6.185], [-1.915, 5.792, 7.345], [-5.8, 5.924, 7.468], [-1.913, 1.838, 7.588], [-9.685, 9.62, 7.623], [-5.835, 9.694, 7.644], [-5.844, 3.896, 8.569], [-1.921, 3.916, 8.787], [-5.614, 7.72, 9.037], [-9.796, 7.737, 9.064], [1.926, 3.813, 9.094], [-3.982, 3.902, 9.904], [-7.789, 7.012, 10.1], [-0.104, 3.97, 10.317], [-3.055, 7.182, 10.798], [3.678, 3.829, 11.156], [-5.692, 7.904, 11.522], [-0.496, 6.094, 11.581], [-4.879, 5.346, 11.706], [-0.95, 2.249, 11.793], [-9.713, 6.513, 11.93], [-2.404, 4.357, 12.378], [-7.404, 5.777, 12.602], [-9.119, 10.23, 13.024], [0.98, 5.334, 13.83], [-5.221, 3.64, 13.86], [-4.347, 6.7, 13.93], [-6.642, 8.906, 14.024], [-9.527, 7.902, 14.142], [0.069, 2.519, 14.143], [-2.172, 4.52, 15.377], [3.019, 3.298, 15.503], [-7.36, 5.846, 15.5], [-5.415, 7.766, 16.303], [-0.216, 6.458, 16.214], [1.059, 1.329, 16.427], [-8.016, 8.431, 16.411], [-2.81, 7.108, 16.259], [-1.535, 1.972, 16.317], [-6.067, 10.342, 17.228], [-4.742, 5.171, 17.147], [0.416, 3.918, 17.186], [-9.082, 9.573, 18.751], [-3.874, 8.275, 18.619], [-2.594, 3.108, 18.653], [-6.906, 7.252, 18.679], [-1.734, 5.966, 18.606], [-0.484, 0.823, 18.737], [-6.064, 10.348, 20.195], [-4.706, 5.204, 20.149], [0.376, 3.879, 20.217], [-8.032, 8.392, 21.009], [-2.77, 7.148, 20.936], [-1.537, 1.959, 21.092], [1.01, 1.309, 21.156], [-5.367, 7.78, 20.984], [-0.228, 6.466, 20.972]]}, "structure_relaxed_in_r2scan": {"lattice_angstrom": [[3.869, 3.869, 0.0], [-11.608, 7.738, 0.0], [5.644, -4.0, 36.116]], "species": ["Zr", "Zr", "Zr", "Zr", "Zr", "Zr", "Zr", "Zr", "Zr", "P", "P", "Zr", "P", "P", "P", "Zr", "Al", "Zr", "Zr", "Al", "Al", "Al", "P", "P", "P", "P", "P", "Al", "Al", "Al", "Al", "Al", "Al", "Al", "P", "P", "P", "P", "P", "Al", "Al", "Al", "Al", "Al", "P", "P", "P", "P", "P", "Al", "Al", "Al", "Al", "Al", "P", "P", "P", "P", "P", "Al", "Al", "Al", "Al", "Al", "P", "P", "P", "P", "P", "Al", "Al", "Al", "Al", "Al", "P", "P", "P", "P", "P", "Al", "Al", "Al", "Al", "Al", "P", "P", "P", "P", "P", "Al", "Al", "Al", "Zr", "Zr", "Al", "P", "P", "P", "P", "Zr", "Zr", "P", "Zr", "Zr", "Zr", "Zr", "Zr", "Zr", "Zr", "Zr", "Zr", "Si", "Si", "Si", "Si", "Si", "Si", "Zr", "Zr", "Zr", "Zr", "Zr", "Zr", "Zr", "Zr", "Zr", "Zr", "Zr", "Zr", "Si", "Si", "Si", "Si", "Si", "Si"], "cartesian_positions_angstrom": [[-7.829, 8.508, -14.205], [-2.693, 7.226, -14.229], [-1.356, 2.111, -14.192], [-8.72, 5.402, -12.882], [-0.54, 5.205, -12.951], [-10.803, 7.846, -12.983], [1.768, 2.924, -12.887], [-3.511, 4.143, -12.82], [-5.727, 6.368, -12.643], [-7.393, 9.573, -11.799], [-2.016, 1.318, -11.683], [-2.542, 7.095, -11.315], [0.933, 1.627, -10.808], [-7.769, 5.42, -10.42], [-4.243, 5.193, -10.471], [-0.994, 3.352, -10.44], [-3.818, 2.47, -10.304], [-8.601, 7.88, -10.408], [-8.343, 11.305, -9.94], [-6.157, 9.444, -9.095], [-2.172, 5.76, -8.83], [-5.961, 5.645, -8.921], [-2.138, 3.801, -7.471], [-5.805, 7.622, -7.603], [0.808, 3.959, -8.438], [-9.499, 7.434, -7.522], [-2.081, 7.669, -7.441], [-11.543, 7.755, -6.298], [-3.965, 7.735, -6.118], [-7.646, 7.719, -6.133], [-0.141, 3.903, -6.182], [-4.033, 3.858, -6.106], [-10.11, 9.465, -8.456], [-1.363, 1.652, -8.031], [0.0, 1.935, -4.788], [-7.738, 5.804, -4.788], [-7.738, 9.673, -4.788], [0.0, 5.804, -4.788], [-3.869, 5.804, -4.788], [-5.804, 9.673, -3.42], [-1.935, 5.804, -3.42], [-5.804, 5.804, -3.42], [-9.673, 9.673, -3.42], [-1.935, 1.935, -3.42], [-9.673, 7.738, -2.052], [-5.804, 3.869, -2.052], [-5.804, 7.738, -2.052], [1.935, 3.869, -2.052], [-1.935, 3.869, -2.052], [-3.869, 7.738, -0.684], [0.0, 3.869, -0.684], [-3.869, 3.869, -0.684], [-7.738, 7.738, -0.684], [0.0, 0.0, -0.684], [-7.738, 5.804, 0.684], [0.0, 5.804, 0.684], [-3.869, 5.804, 0.684], [-7.738, 9.673, 0.684], [0.0, 1.935, 0.684], [-1.935, 5.804, 2.052], [-9.673, 9.673, 2.052], [-1.935, 1.935, 2.052], [-5.804, 5.804, 2.052], [-5.804, 9.673, 2.052], [-5.804, 3.869, 3.42], [1.935, 3.869, 3.42], [-1.935, 3.869, 3.42], [-5.804, 7.738, 3.42], [-9.673, 7.738, 3.42], [0.0, 3.869, 4.788], [-7.738, 7.738, 4.788], [0.0, 0.0, 4.788], [-3.869, 3.869, 4.788], [-3.869, 7.738, 4.788], [0.079, 5.784, 6.13], [-7.75, 9.667, 6.21], [0.012, 1.922, 6.195], [-3.902, 5.812, 6.096], [-7.79, 5.832, 6.178], [-1.919, 5.777, 7.34], [-5.814, 5.92, 7.486], [-1.906, 1.842, 7.599], [-9.68, 9.634, 7.627], [-5.836, 9.701, 7.644], [-5.846, 3.874, 8.555], [-1.908, 3.918, 8.79], [-5.636, 7.728, 9.035], [-9.804, 7.747, 9.052], [1.924, 3.816, 9.097], [-3.986, 3.918, 9.872], [-7.815, 7.056, 10.143], [-0.1, 3.984, 10.321], [-3.044, 7.187, 10.834], [3.692, 3.854, 11.142], [-5.696, 7.907, 11.505], [-0.466, 6.115, 11.567], [-4.869, 5.347, 11.71], [-0.971, 2.262, 11.764], [-9.729, 6.508, 11.939], [-2.368, 4.406, 12.36], [-7.397, 5.751, 12.596], [-9.206, 10.396, 13.047], [0.958, 5.296, 13.82], [-5.234, 3.642, 13.836], [-4.32, 6.69, 13.909], [-6.603, 8.954, 14.04], [-9.487, 7.939, 14.102], [0.03, 2.475, 14.118], [-2.176, 4.52, 15.367], [3.017, 3.274, 15.538], [-7.369, 5.832, 15.474], [-5.407, 7.759, 16.273], [-0.218, 6.451, 16.196], [1.069, 1.318, 16.397], [-8.012, 8.412, 16.382], [-2.813, 7.103, 16.244], [-1.56, 1.953, 16.304], [-6.053, 10.334, 17.196], [-4.743, 5.165, 17.124], [0.402, 3.896, 17.153], [-9.066, 9.579, 18.701], [-3.875, 8.272, 18.594], [-2.6, 3.11, 18.632], [-6.903, 7.231, 18.648], [-1.742, 5.944, 18.577], [-0.489, 0.801, 18.676], [-6.05, 10.342, 20.144], [-4.726, 5.187, 20.12], [0.38, 3.876, 20.172], [-7.993, 8.381, 20.954], [-2.798, 7.124, 20.885], [-1.531, 1.951, 21.015], [0.998, 1.31, 21.057], [-5.365, 7.763, 20.945], [-0.241, 6.462, 20.937]]}}], "notes_on_the_results": {"notes": ["in cells 1, 2 and 3 the two interfaces together are rich in the semiconductor's anions, as the search could choose among a face's endings and add atoms; a real contact with fewer to draw on could have another barrier", "in all of its cells the two crystals have mixed, so the interface isn't abrupt: the barrier there is that of the mixed layer found, and not of the contact's own crystal and face, and the interface energy includes the heat of that reaction, as far as this thin cell and short search let it go", "the search could add or remove atoms at the chemical potentials given, as if from a reservoir, and the interface energy includes what that gained; had the two crystals been their only source, with pure elements left over, the same cells would give 1.87 J/m², or less if those elements reacted in turn"]}, "run_times": ["structure search with the learned potential PET-MAD, 3 runs (135 to 188 atoms): 767 to 912 s each on 16 vCPUs (AMD EPYC).", "r²SCAN relaxation in our DFT code, 3 runs (135 to 188 atoms): 211 to 803 s each on 16 vCPUs (AMD EPYC, Intel Xeon).", "r²SCAN single point in our DFT code (188 atoms): 1,116 s on 16 vCPUs (Intel Xeon).", "r²SCAN single point in our DFT code, 2 runs (135 atoms): 79 to 105 s each on 16 vCPUs (AMD EPYC)."]}